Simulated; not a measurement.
{"formula": "Sr5Cr3F19", "space_group": "P1", "property": "electric field gradients and quadrupole couplings", "method": {"name": "r²SCAN+U (U = 1 eV on Cr)", "program": "dft", "known_error": "In our tests on 74 crystals, none a known magnet or with a U, 83 quadrupole couplings lay typically 10% from the measured ones, but small ones can be far off, and in four salts with nearly degenerate d orbitals Fe's Mössbauer splittings were mostly 1.6 to 3 times too large."}, "notes": ["The gradients are for atoms at rest. Vzz is the tensor's principal value of largest size. A coupling is the size of eQVzz/h, for the isotope's tabulated quadrupole moment Q (Stone, IAEA, INDC(NDS)-0833, 2021). A site's number counts its element's sites in the structure's order.", "The gradients are those of the magnetic state, whose order, uneven filling of the orbitals or slight distortion can give a site a gradient or an asymmetry that the structure's symmetry forbids. Where it makes a site's atoms differ, the largest is given. An NQR line leaves out the hyperfine field of that order, which would split it.", "The remaining notes are on the crystal's structure and ground state.", "In our tests on five chlorides and bromides, the gap in r²SCAN with a U was up to 1.5 eV too narrow. We have tested no fluoride, whose gap may be several eV too narrow.", "r²SCAN+U can choose the wrong magnetic order, or give one to a crystal that really has none."], "caution": "Some of these results are doubtful; see the notes after them.", "structure": {"cell": {"a": 7.249, "b": 10.623, "c": 10.745, "alpha": 84.03, "beta": 71.96, "gamma": 70.05}, "sites": [["Sr", "1a", 0, 0, 0], ["Sr", "1a", 0.004, 0.6861, 0.7982], ["Sr", "1a", 0.1717, 0.8457, 0.3097], ["Sr", "1a", 0.3394, 0.1856, 0.6421], ["Sr", "1a", 0.5084, 0.3482, 0.1443], ["Sr", "1a", 0.5276, 1.0331, 0.9359], ["Sr", "1a", 0.5521, 0.7901, 0.6234], ["Sr", "1a", 0.6923, 0.3593, 0.7486], ["Sr", "1a", 0.8104, 0.6884, 0.1912], ["Sr", "1a", 0.9738, 0.248, 0.3018], ["Cr", "1a", 0.0289, 0.5264, 0.4629], ["Cr", "1a", 0.0964, 0.3517, 0.9526], ["Cr", "1a", 0.4135, 0.6865, 0.9899], ["Cr", "1a", 0.5231, 0.5145, 0.4771], ["Cr", "1a", 0.5735, 0.0376, 0.304], ["Cr", "1a", 0.9412, 1.0052, 0.6278], ["F", "1a", -0.0464, 0.0474, 0.4496], ["F", "1a", 0.0154, 0.1578, 0.6448], ["F", "1a", 0.1546, 0.3649, 0.5308], ["F", "1a", 0.1109, 0.0555, 0.1755], ["F", "1a", 0.1706, 0.6936, 0.1323], ["F", "1a", 0.2108, 0.8805, 0.5692], ["F", "1a", 0.1748, 0.169, 0.904], ["F", "1a", 0.1267, 0.4542, 0.2894], ["F", "1a", 0.2542, 0.2874, 0.075], ["F", "1a", 0.2565, 0.587, 0.4473], ["F", "1a", 0.2512, 0.7489, 0.8706], ["F", "1a", 0.3486, 0.8686, 0.0314], ["F", "1a", 0.3059, 0.1625, 0.345], ["F", "1a", 0.3351, 0.3541, 0.8136], ["F", "1a", 0.4022, 0.9723, 0.7668], ["F", "1a", 0.4868, 0.8956, 0.273], ["F", "1a", 0.5451, 0.9955, 0.4845], ["F", "1a", 0.4841, 0.5004, 0.9526], ["F", "1a", 0.4231, 0.5844, 0.6519], ["F", "1a", 0.5486, 0.6378, 0.1226], ["F", "1a", 0.5489, 0.681, 0.4143], ["F", "1a", 0.5392, 0.3424, 0.5488], ["F", "1a", 0.6426, 0.4466, 0.3061], ["F", "1a", 0.6412, 0.7034, 0.8499], ["F", "1a", 0.6079, 0.0863, 0.1256], ["F", "1a", 0.7084, 0.2099, 0.9278], ["F", "1a", 0.6634, 0.1242, 0.7006], ["F", "1a", 0.6648, 0.1853, 0.3095], ["F", "1a", 0.8512, 0.8556, 0.628], ["F", "1a", 0.8046, 0.8314, 0.0025], ["F", "1a", 0.8023, 0.456, 0.4907], ["F", "1a", 0.8496, 0.9129, 0.2416], ["F", "1a", 0.8912, 0.5962, 0.6328], ["F", "1a", 0.9302, 0.9537, 0.8035], ["F", "1a", 0.8723, 0.3251, 0.0892], ["F", "1a", 0.9093, 0.6992, 0.3978], ["F", "1a", 0.954, 0.4026, 0.8245], ["F", "1a", 1.0189, 0.5373, -0.0055]], "relaxed_in": "r²SCAN+U (U = 1 eV on Cr)", "starting_structure": "a calculated one from the Materials Project"}, "values": {"sites": {"Sr1": {"Vzz_1e21_V_per_m2": -7.21, "asymmetry": 0.48, "isotope": "87Sr", "quadrupole_coupling_size_MHz": 53.2, "highest_NQR_line_MHz": 8.7}, "Sr2": {"Vzz_1e21_V_per_m2": -7.23, "asymmetry": 0.33, "isotope": "87Sr", "quadrupole_coupling_size_MHz": 53.3, "highest_NQR_line_MHz": 8.81}, "Sr3": {"Vzz_1e21_V_per_m2": -4.89, "asymmetry": 0.7, "isotope": "87Sr", "quadrupole_coupling_size_MHz": 36.1, "highest_NQR_line_MHz": 5.76}, "Sr4": {"Vzz_1e21_V_per_m2": 8.08, "asymmetry": 0.58, "isotope": "87Sr", "quadrupole_coupling_size_MHz": 59.6, "highest_NQR_line_MHz": 9.65}, "Sr5": {"Vzz_1e21_V_per_m2": -5.17, "asymmetry": 0.6, "isotope": "87Sr", "quadrupole_coupling_size_MHz": 38.2, "highest_NQR_line_MHz": 6.17}, "Sr6": {"Vzz_1e21_V_per_m2": -6.84, "asymmetry": 0.92, "isotope": "87Sr", "quadrupole_coupling_size_MHz": 50.4, "highest_NQR_line_MHz": 7.8}, "Sr7": {"Vzz_1e21_V_per_m2": 4.34, "asymmetry": 0.9, "isotope": "87Sr", "quadrupole_coupling_size_MHz": 32.0, "highest_NQR_line_MHz": 4.97}, "Sr8": {"Vzz_1e21_V_per_m2": -3.5, "asymmetry": 0.62, "isotope": "87Sr", "quadrupole_coupling_size_MHz": 25.8, "highest_NQR_line_MHz": 4.16}, "Sr9": {"Vzz_1e21_V_per_m2": 6.08, "asymmetry": 0.31, "isotope": "87Sr", "quadrupole_coupling_size_MHz": 44.8, "highest_NQR_line_MHz": 7.42}, "Sr10": {"Vzz_1e21_V_per_m2": 5.94, "asymmetry": 0.51, "isotope": "87Sr", "quadrupole_coupling_size_MHz": 43.8, "highest_NQR_line_MHz": 7.14}, "Cr1": {"Vzz_1e21_V_per_m2": 5.54, "asymmetry": 0.39, "Vzz_axis": "towards a neighbouring F", "isotope": "53Cr", "quadrupole_coupling_size_MHz": 20.1, "highest_NQR_line_MHz": 10.3}, "Cr2": {"Vzz_1e21_V_per_m2": -0.65, "asymmetry": 0.91, "Vzz_axis": "at 40° to its shortest bond (to F)", "isotope": "53Cr", "quadrupole_coupling_size_MHz": 2.37, "highest_NQR_line_MHz": 1.34}, "Cr3": {"Vzz_1e21_V_per_m2": 0.71, "asymmetry": 0.42, "Vzz_axis": "at 75° to its shortest bond (to F)", "isotope": "53Cr", "quadrupole_coupling_size_MHz": 2.57, "highest_NQR_line_MHz": 1.32}, "Cr4": {"Vzz_1e21_V_per_m2": 5.48, "asymmetry": 0.23, "Vzz_axis": "towards a neighbouring F", "isotope": "53Cr", "quadrupole_coupling_size_MHz": 19.9, "highest_NQR_line_MHz": 10.0}, "Cr5": {"Vzz_1e21_V_per_m2": 0.6, "asymmetry": 0.52, "Vzz_axis": "at 46° to its shortest bond (to F)", "isotope": "53Cr", "quadrupole_coupling_size_MHz": 2.19, "highest_NQR_line_MHz": 1.14}, "Cr6": {"Vzz_1e21_V_per_m2": 1.24, "asymmetry": 0.62, "Vzz_axis": "at 78° to its shortest bond (to F)", "isotope": "53Cr", "quadrupole_coupling_size_MHz": 4.51, "highest_NQR_line_MHz": 2.39}, "F1": {"Vzz_1e21_V_per_m2": 7.28, "asymmetry": 0.5}, "F2": {"Vzz_1e21_V_per_m2": 7.27, "asymmetry": 0.38}, "F3": {"Vzz_1e21_V_per_m2": 9.2, "asymmetry": 0.07}, "F4": {"Vzz_1e21_V_per_m2": -1.64, "asymmetry": 0.9}, "F5": {"Vzz_1e21_V_per_m2": 7.3, "asymmetry": 0.21}, "F6": {"Vzz_1e21_V_per_m2": 7.8, "asymmetry": 0.28}, "F7": {"Vzz_1e21_V_per_m2": 6.11, "asymmetry": 0.05}, "F8": {"Vzz_1e21_V_per_m2": 6.57, "asymmetry": 0.44}, "F9": {"Vzz_1e21_V_per_m2": 7.06, "asymmetry": 0.15}, "F10": {"Vzz_1e21_V_per_m2": 9.62, "asymmetry": 0.5}, "F11": {"Vzz_1e21_V_per_m2": 7.35, "asymmetry": 0.1}, "F12": {"Vzz_1e21_V_per_m2": 6.71, "asymmetry": 0.12}, "F13": {"Vzz_1e21_V_per_m2": 8.53, "asymmetry": 0.15}, "F14": {"Vzz_1e21_V_per_m2": 7.53, "asymmetry": 0.13}, "F15": {"Vzz_1e21_V_per_m2": 1.41, "asymmetry": 0.35}, "F16": {"Vzz_1e21_V_per_m2": 7.97, "asymmetry": 0.42}, "F17": {"Vzz_1e21_V_per_m2": 7.56, "asymmetry": 0.45}, "F18": {"Vzz_1e21_V_per_m2": 7.36, "asymmetry": 0.47}, "F19": {"Vzz_1e21_V_per_m2": 6.2, "asymmetry": 0.38}, "F20": {"Vzz_1e21_V_per_m2": 7.59, "asymmetry": 0.05}, "F21": {"Vzz_1e21_V_per_m2": 7.03, "asymmetry": 0.29}, "F22": {"Vzz_1e21_V_per_m2": 8.06, "asymmetry": 0.19}, "F23": {"Vzz_1e21_V_per_m2": 7.31, "asymmetry": 0.42}, "F24": {"Vzz_1e21_V_per_m2": 7.83, "asymmetry": 0.31}, "F25": {"Vzz_1e21_V_per_m2": 6.13, "asymmetry": 0.11}, "F26": {"Vzz_1e21_V_per_m2": -1.45, "asymmetry": 0.84}, "F27": {"Vzz_1e21_V_per_m2": 7.1, "asymmetry": 0.09}, "F28": {"Vzz_1e21_V_per_m2": 7.88, "asymmetry": 0.21}, "F29": {"Vzz_1e21_V_per_m2": 7.48, "asymmetry": 0.2}, "F30": {"Vzz_1e21_V_per_m2": -1.6, "asymmetry": 0.43}, "F31": {"Vzz_1e21_V_per_m2": 8.88, "asymmetry": 0.32}, "F32": {"Vzz_1e21_V_per_m2": 6.94, "asymmetry": 0.1}, "F33": {"Vzz_1e21_V_per_m2": 7.21, "asymmetry": 0.54}, "F34": {"Vzz_1e21_V_per_m2": 6.41, "asymmetry": 0.04}, "F35": {"Vzz_1e21_V_per_m2": 7.62, "asymmetry": 0.28}, "F36": {"Vzz_1e21_V_per_m2": 6.65, "asymmetry": 0.07}, "F37": {"Vzz_1e21_V_per_m2": 8.08, "asymmetry": 0.13}, "F38": {"Vzz_1e21_V_per_m2": 7.52, "asymmetry": 0.48}}}, "ground_state": {"method": "r²SCAN+U", "program": "dft", "energy_above_hull_meV_per_atom": 4, "magnetic_order": "ferromagnetic", "kind_of_order_is_decided_in_this_method": false}, "notes_on_the_results": {"notes": ["By Löwdin's projections, Cr1's d orbitals hold 4.08 electrons, and dxy + dx²−y² − (dxz + dyz)/2 − dz² is +0.08, with z along the axis of Vzz; Cr4's d orbitals hold 4.08 electrons, and dxy + dx²−y² − (dxz + dyz)/2 − dz² is +0.08, with z along the axis of Vzz; Cr6's d orbitals hold 4.07 electrons, and dxy + dx²−y² − (dxz + dyz)/2 − dz² is −0.03, with z along the axis of Vzz. These counts move charge from anions to cations, so they compare only between sites with like neighbours, and to about 0.03 electron. A positive imbalance makes Vzz more positive, but uneven p orbitals, which aren't counted, often outweigh it.", "Where the asymmetry is near 1, Vzz's sign and axis say little.", "The remaining notes are on the crystal's structure and ground state.", "The crystal's relaxation moved far from the starting structure.", "The magnetic order is undecided, since the lowest states are too close to rank with confidence."]}, "run_times": {"this_property": ["r²SCAN+U single point with electric field gradients (54 atoms, 60 k-points, spin-polarised): 5.8 min on 16 vCPUs (AMD EPYC).", "r²SCAN+U single point (54 atoms, 60 k-points, spin-polarised): 6.1 min on 16 vCPUs (AMD EPYC).", "Together these used 3.2 vCPU-hours."]}}